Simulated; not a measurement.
{"formula": "Er", "space_group": "P6_3/mmc", "property": "the elastic constants, and the bulk, shear and Young's moduli", "method": {"name": "small strains, starting from the crystal as relaxed in LAK", "program": "VASP 6.6.1", "run_in": "LAK", "as_run": ["VASP strained the relaxed crystal, in LAK."], "in_general": "The cell is strained slightly along each independent direction, its atoms are relaxed, and the elastic constants are read from the stresses, in the ground state's own method and magnetic order. The moduli are Hill's means for a dense polycrystal at 0 K. They say how a perfect crystal gives at first, and nothing of when it yields or breaks. Our DFT code, VASP or ABINIT gives the forces and stresses, and our own scripts fit the constants to them. Outside our DFT code they also relax the atoms, and they correct VASP's stress for its cutoff.", "caveats": ["Our PAW files hold the 4f electrons of Er in the core, as those of a trivalent ion, so its 4f moments and levels are left out unless a method treats that shell by name."]}, "notes": ["VASP strained the relaxed crystal, in LAK."], "values": {"bulk_modulus_in_GPa": 47, "shear_modulus_in_GPa": 33, "Young's_modulus_in_GPa": 80}, "structure": {"cell": {"a": 3.602, "c": 5.82}, "sites": [["Er", "2c", "1/3", "2/3", 0.25]], "relaxed_in": "LAK", "starting_structure": "a measured one from the Crystallography Open Database"}, "notes_on_the_results": {"notes": ["Elastic constants in GPa (atoms relaxed under strains of about 2%, x along a and y in the plane of a and b): C₁₁ = 91.7, C₁₂ = 33.5, C₁₃ = 16.2, C₃₃ = 104, C₄₄ = 31.6.", "A polycrystal, by Hill's mean: bulk modulus 46.5 GPa, shear modulus 32.8 GPa, Young's modulus 79.6 GPa, Poisson's ratio 0.21."]}, "run_times": {"this_calculation": ["The learned potential PET-OMat, finite-difference Hessian to precondition DFT's relaxation, 5 runs (2 atoms): 1 to 8 s each on 4 vCPUs (Intel Xeon), summing to 19 s.", "VASP, LAK relaxation in a fixed cell for the elastic constants, 3 runs (2 atoms, 7,406 k-points, spin-polarised, 1 step): 4.5 to 5.3 min each on 16 vCPUs, summing to 15 min.", "VASP, LAK relaxation in a fixed cell for the elastic constants, 2 runs (2 atoms, 7,406 k-points, spin-polarised, 3 steps): 21 to 29 min each on 32 vCPUs.", "Together these used 31 vCPU-hours."]}}